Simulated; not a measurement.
{"formula": "Cs4MnAs2S8", "space_group": "P-1", "property": "surface energy and band edges", "of": {"face": "(0 0 1)", "termination": "Cs, with 2 S at 1.42 Å beneath it as cut"}, "method": {"name": "r²SCAN+rVV10 on a slab, with HSE06 for the band edges that are marked so", "program": "dft", "known_error": "Magnets with a gap are untested, and on ten faces of other crystals ionisation energies were on average 0.8 eV too low in r²SCAN and 0.4 eV off in HSE06, and up to 1.7 and 1.1 too low."}, "notes": ["The slab was started in the crystal's magnetic order, and no other was tried at the face.", "The moments are sizes, for each element's outermost atoms, however deep those lie. Each is within a sphere whose radius is about 0.4 of its atom's shortest bond, so a change in that bond at the face changes the value by that alone.", "The cut isn't flat, but goes round some atoms.", "The slab's atoms weren't shaken in DFT, so any distortion that orders the orbitals at the face may have been missed. In our tests with a U on six faces whose ions have a choice of orbitals, shaking lowered two surface energies, by 12 and 23%.", "The slab is bare and stoichiometric. A learned potential (PET-OMat) chose its cut and starting positions, from which r²SCAN+rVV10 relaxed it, with its middle held. A reconstruction may have been missed.", "The remaining notes are on the crystal's structure and ground state.", "Without a U, the gap in r²SCAN+rVV10 of a compound with moments on an open d shell can be several times too narrow.", "r²SCAN+rVV10 can choose the wrong magnetic order, or give one to a crystal that really has none."], "values": {"surface_energy_J_per_m2": 0.27, "ionisation_energy_eV": 3.4, "electron_affinity_eV": 1.57, "ionisation_energy_hse06_eV": 4.08, "electron_affinity_hse06_eV": 1.18, "gap_at_face_eV": 1.83, "tensile_surface_stress_averaged_over_directions_N_per_m": 0.2, "outer_atoms_move_out_from_slab_middle_A": {"Cs": -0.39}, "moment_within_spheres_of_topmost_atoms_μB": {"Mn": 4.39}, "their_moment_within_spheres_in_the_crystal_μB": {"Mn": 4.38}}, "structure": {"cell": {"a": 9.325, "b": 9.421, "c": 11.258, "alpha": 105.17, "beta": 103.27, "gamma": 92.14}, "sites": [["Cs", "2i", 0.0751, 0.4784, 0.2505], ["Cs", "2i", 0.2432, 0.0258, 0.0488], ["Cs", "2i", 0.3826, 0.3158, 0.8775], ["Cs", "2i", 0.401, 0.2596, 0.4886], ["Mn", "2i", 0.1493, 0.8637, 0.5718], ["As", "2i", 0.0461, 0.8886, 0.2741], ["As", "2i", 0.3607, 0.6929, 0.756], ["S", "2i", 0.0074, 0.2561, 0.9143], ["S", "2i", 0.0198, 0.1163, 0.273], ["S", "2i", 0.0961, 0.1649, 0.6098], ["S", "2i", 0.1963, 0.5947, 0.577], ["S", "2i", 0.2655, 0.8683, 0.3837], ["S", "2i", 0.2775, 0.6729, 0.9135], ["S", "2i", 0.3931, 0.9236, 0.7494], ["S", "2i", 0.4345, 0.4097, 0.2363]], "relaxed_in": "r²SCAN+rVV10", "starting_structure": "a measured one from the Crystallography Open Database", "slab": {"atoms": 120, "thickness_A": 21.1, "surface_cell": {"a": 9.32, "b": 18.84, "gamma": 92.1}}}, "ground_state": {"method": "r²SCAN+rVV10", "program": "dft", "energy_above_hull_meV_per_atom": 5, "magnetic_order": "antiferromagnetic"}, "notes_on_the_results": {"notes": ["The cut breaks 15.9 Cs–S (3.47 to 3.81 Å) bonds per nm², besides 2.3 Cs–As (3.89 Å) contacts, for the two new faces together.", "Another cut of this face gives 0.3 J/m²."]}, "run_times": {"this_property": ["The learned potential PET-OMat, first guess at the structure, which DFT may not use (60 atoms): 11 s on 4 vCPUs (AMD EPYC).", "The learned potential PET-OMat, screening and relaxations of candidate slabs, 4 runs: from 88 s (at most 96 atoms, 1 face) to 12 min (at most 200 atoms, 11 faces) on 16 vCPUs (AMD EPYC), summing to 17 min.", "r²SCAN+rVV10 relaxation in a fixed cell, 9 runs (spin-polarised, cell with vacuum): from 64 s (60 atoms, 2 k-points, 5 steps) to 9.3 min (120 atoms, 6 k-points, 8 steps) on 16 vCPUs (AMD EPYC), summing to 28 min.", "r²SCAN+rVV10 relaxation in a fixed cell (180 atoms, 2 k-points, spin-polarised, cell with vacuum, 6 steps): 4.0 min on 32 vCPUs (AMD EPYC).", "r²SCAN+rVV10 single point, 19 runs (spin-polarised): from 42 s (60 atoms, 10 k-points) to 7.0 min (120 atoms, 12 k-points, cell with vacuum) on 16 vCPUs (AMD EPYC), summing to 37 min.", "r²SCAN+rVV10 single point with band energies, 6 runs (spin-polarised): from 35 s (60 atoms, 6 k-points, bands at 1 k-point) to 12 min (180 atoms, 2 k-points, bands at 10 k-points, cell with vacuum) on 16 vCPUs (AMD EPYC), summing to 42 min.", "HSE06 single point with band energies (60 atoms, 4 k-points, bands at 2 k-points, spin-polarised): 4.0 min on 32 vCPUs (AMD EPYC).", "HSE06 single point, 5 runs (spin-polarised, cell with vacuum): from 4.4 min (60 atoms, 2 k-points) to 9.4 min (60 atoms, 4 k-points) on 16 vCPUs (AMD EPYC), summing to 33 min.", "Together these used 46 vCPU-hours.", "These runs were for 5 cuts of its faces together."]}}